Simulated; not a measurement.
{"material": "amorphous SiO₂/largely crystalline HfO₂ with an oxide layer of 75% Lu and 25% W", "family": "dipole layers between amorphous silica and largely crystalline hafnia", "design": {"dopant": "W", "codopant": "Lu", "share": 75}, "added_cations_1e14_per_cm2": {"Lu": 5.44, "W": 1.81}, "method": "Learned potentials made this structure. NEP89 quenched the two films, and PET-MAD relaxed them, and then, with every mass set to 25 u, melted the middle of the stack at 5000 K, held it at 3200 K for 4.5 ps, cooled it to 1400 K in 9 ps and then to 100 K, and relaxed it. r²SCAN at 500 eV (PAW, Γ point, dipole correction) then relaxed it for up to 12 steps, towards 0.12 eV/Å. Atoms tagged 0 stayed where the potentials put them, and those tagged 2 moved as one body. The undoped stacks' and crystalline oxides' values were calculated beforehand in the DFT code, with the same PAW files. A threshold shift is the vacuum step of a blank, which is the same stack with a layer of HfO₂, less this stack's.", "check_against_measurements": "This method missed its check: for six elements, differences between mean shifts were 0.32 V off, where 0.25 was allowed and predicting no change gives 0.44. That supports a large change's direction, and not its size. The other quantities are unchecked. No measured shift was compared for Lu. No measured shift was compared for W.", "limits": "There is no silicon channel, gate metal or fixed charge, and the layer was put at the interface by hand. The potentials have no explicit long-range electrostatics. PET-MAD's energies favour large dipoles more than r²SCAN's do, so it probably exaggerates differences between layers. The slab's free faces can set its gap. The melt's height is fixed by an assumed volume for each oxide, which the added thickness mostly repeats.", "note": "This is one small glass. Its step scatters from glass to glass by 0.6 to 1.2 V, depending on the layer, so only the mean of many is a prediction. A state's shares are as the DFT code divides it among the atoms, and another division would give other shares.", "zero_of_the_shifts": "The blank only adds HfO₂ to HfO₂, which should shift nothing, yet its vacuum step lies 0.26 ± 0.05 V from that of the stack with no layer, for an unknown cause. So the zero of these shifts is unsure by about that much, and those from the blank were mostly more negative than the measured ones. This layer's mean shift is negative from the blank and positive from the stack with no layer, so the calculation doesn't show which way it moves a threshold.", "threshold_shift_of_all_cells_V": {"mean": -0.104, "standard_error": 0.07, "cells": 127, "mean_from_the_stack_with_no_layer": 0.164}, "r2SCAN": {"vacuum_step_hafnia_less_silica_eV": -0.605, "slab_gap_eV": 3.108, "highest_filled_state_shares": {"O": 0.95, "Si": 0.0, "Hf": 0.05, "Lu": 0.0, "W": 0.0}, "lowest_empty_state_shares": {"O": 0.38, "Si": 0.0, "Hf": 0.04, "Lu": 0.02, "W": 0.55}, "threshold_shift_V": -0.671, "largest_force_left_eV_per_angstrom": 0.972, "dopants": {"Lu": {"effective_coordination_number": 5.85, "oxygen_bond_angstrom": 2.227, "share_of_its_oxygens_on_Si": 0.41, "share_of_its_oxygens_on_Hf": 0.63}, "W": {"effective_coordination_number": 4.41, "oxygen_bond_angstrom": 1.828, "share_of_its_oxygens_on_Si": 0.4, "share_of_its_oxygens_on_Hf": 0.3}}, "Si_O_Si_bridges": 41, "oxygens_on_one_Si": 14, "O_O_bonds": 0}, "structure_from_the_learned_potentials": {"cell_angstrom": [10.5, 10.5, 29.0], "elements": "O O O O O O Si O Si Si Si O O O O O Si Si Si O O O O O O Si Si Si O O O Si O O O O Si O O O O Si O O O O Si Si O O Si Si O O Si O O O O O Si Si Si Si O O O Si O O O Si O O Hf O O Hf Hf Hf O O O Hf O O O O Hf O O O Hf O O Hf O O O O Hf O Hf O O Hf O O O O O O Hf Hf Hf O Hf Hf O O O Hf Hf O Hf O O O Hf O Hf O O O O O O O O Hf Hf O O Hf O O Lu O Lu O Lu O Lu O O O O W O W Lu O O O O O Lu", "tags": "01000110010010111010110110011101111010000110111101110000110000011010101022221112112112212212212122211122122221112211111112221112121121212122221111111111111111111111111", "positions_angstrom": [[2.609, 7.785, 8.066], [4.848, 3.874, 9.721], [5.663, 5.964, 8.283], [4.306, 8.141, 6.117], [8.296, 1.01, 5.954], [1.991, 4.035, 9.942], [7.114, 5.097, 12.798], [8.242, 5.737, 7.278], [5.286, 4.387, 8.216], [10.352, 8.036, 12.422], [10.488, 8.053, 6.231], [6.395, 3.799, 7.207], [10.215, 6.75, 15.348], [2.153, 3.563, 5.497], [1.593, 9.775, 8.943], [9.014, 0.704, 10.48], [8.977, 5.649, 15.206], [8.825, 5.439, 5.791], [1.314, 8.172, 8.906], [3.838, 4.085, 7.554], [5.558, 0.308, 10.449], [3.739, 5.022, 11.864], [0.274, 1.742, 5.787], [6.175, 4.62, 16.52], [1.231, 7.586, 13.111], [6.728, 1.001, 6.284], [0.624, 3.317, 6.032], [4.544, 9.903, 11.386], [7.935, 6.874, 9.488], [9.811, 2.91, 9.557], [6.477, 1.127, 7.912], [5.206, 0.558, 8.863], [9.279, 8.843, 13.432], [6.14, 3.738, 12.734], [3.658, 1.197, 8.927], [6.797, 8.0, 7.302], [0.442, 4.023, 9.192], [1.538, 8.068, 5.714], [9.853, 0.628, 7.982], [2.889, 5.972, 6.042], [6.051, 10.086, 5.86], [4.222, 9.029, 14.211], [3.027, 10.442, 11.119], [4.785, 4.361, 5.138], [4.513, 8.34, 11.16], [1.146, 1.416, 9.955], [2.396, 0.43, 9.71], [10.095, 1.328, 9.432], [9.567, 6.902, 5.493], [10.112, 5.33, 9.678], [4.52, 3.787, 12.884], [8.866, 6.012, 10.509], [9.976, 4.324, 5.462], [4.895, 9.647, 8.182], [7.15, 6.618, 8.095], [6.222, 2.207, 5.3], [0.612, 9.479, 15.973], [1.466, 7.448, 10.317], [7.487, 4.775, 5.028], [0.604, 3.731, 7.586], [3.409, 4.463, 6.02], [5.507, 8.925, 6.864], [6.265, 3.812, 5.586], [3.473, 3.828, 10.632], [4.791, 10.144, 13.069], [0.049, 7.833, 7.883], [3.791, 2.71, 11.825], [2.859, 7.511, 6.482], [3.042, 9.544, 15.194], [9.984, 9.557, 5.882], [7.769, 5.092, 11.294], [9.77, 0.587, 6.375], [8.775, 3.606, 21.958], [1.782, 8.857, 21.964], [7.025, 10.27, 22.443], [3.525, 1.211, 23.972], [6.025, 1.547, 15.747], [4.892, 3.156, 16.348], [1.735, 3.608, 19.87], [5.277, 2.358, 23.546], [3.269, 1.378, 16.64], [3.467, 4.87, 20.247], [3.531, 8.902, 23.923], [6.599, 0.145, 14.546], [7.044, 7.361, 19.822], [1.778, 6.135, 22.155], [7.028, 6.461, 23.967], [1.592, 7.299, 18.115], [7.027, 5.02, 22.442], [1.778, 3.607, 21.96], [8.944, 4.78, 18.394], [5.28, 3.604, 21.959], [3.526, 10.27, 22.446], [0.053, 7.582, 20.177], [8.777, 8.855, 21.961], [7.19, 5.908, 18.237], [0.028, 6.461, 23.969], [5.276, 0.883, 22.157], [7.027, 1.212, 23.968], [9.536, 4.283, 15.831], [0.018, 6.106, 18.818], [4.017, 4.154, 17.929], [8.776, 2.358, 23.543], [3.528, 3.653, 23.917], [3.555, 7.529, 19.713], [1.779, 7.606, 23.547], [1.778, 0.885, 22.156], [0.026, 1.213, 23.97], [3.529, 6.459, 23.968], [5.357, 6.862, 17.89], [1.935, 10.16, 18.317], [0.286, 4.947, 20.404], [0.027, 10.272, 22.446], [3.528, 5.02, 22.441], [8.71, 8.611, 19.891], [8.794, 9.706, 18.191], [4.96, 3.527, 19.736], [3.4, 6.135, 18.131], [6.531, 4.704, 19.707], [3.28, 2.196, 19.852], [0.358, 2.41, 19.226], [5.278, 7.607, 23.543], [1.777, 2.358, 23.545], [0.026, 8.903, 23.921], [5.364, 8.543, 19.805], [3.583, 9.981, 20.321], [8.919, 7.256, 18.174], [8.777, 0.882, 22.155], [1.81, 8.681, 19.823], [5.276, 8.855, 21.958], [3.725, 0.654, 18.626], [7.033, 9.939, 20.249], [5.278, 6.132, 22.153], [0.034, 10.026, 20.32], [7.025, 8.904, 23.918], [5.438, 2.045, 18.338], [7.027, 3.654, 23.919], [7.437, 9.062, 11.39], [0.024, 3.654, 23.916], [0.027, 5.022, 22.442], [8.778, 7.607, 23.546], [8.778, 6.134, 22.155], [4.179, 3.731, 14.462], [9.939, 3.319, 17.483], [7.793, 10.056, 15.898], [7.777, 6.564, 15.977], [7.055, 0.555, 17.787], [5.606, 8.856, 15.041], [1.776, 7.592, 15.253], [5.214, 9.813, 18.234], [2.972, 7.103, 11.734], [9.563, 6.848, 11.691], [5.511, 6.517, 15.408], [10.394, 9.325, 11.397], [0.58, 1.651, 16.631], [1.299, 4.632, 18.067], [8.649, 1.897, 17.831], [8.69, 10.066, 11.919], [3.679, 7.596, 13.77], [1.76, 0.535, 15.786], [10.41, 0.535, 18.502], [7.913, 0.698, 13.152], [1.644, 1.15, 14.218], [8.428, 5.151, 13.768], [3.358, 6.439, 16.157], [6.087, 6.167, 13.414], [9.12, 8.47, 16.294]]}, "structure_after_r2SCAN": {"cell_angstrom": [10.5, 10.5, 29.0], "elements": "O O O O O O Si O Si Si Si O O O O O Si Si Si O O O O O O Si Si Si O O O Si O O O O Si O O O O Si O O O O Si Si O O Si Si O O Si O O O O O Si Si Si Si O O O Si O O O Si O O Hf O O Hf Hf Hf O O O Hf O O O O Hf O O O Hf O O Hf O O O O Hf O Hf O O Hf O O O O O O Hf Hf Hf O Hf Hf O O O Hf Hf O Hf O O O Hf O Hf O O O O O O O O Hf Hf O O Hf O O Lu O Lu O Lu O Lu O O O O W O W Lu O O O O O Lu", "tags": "01000110010010111010110110011101111010000110111101110000110000011010101022221112112112212212212122211122122221112211111112221112121121212122221111111111111111111111111", "positions_angstrom": [[2.609, 7.785, 8.066], [4.879, 3.785, 9.669], [5.663, 5.964, 8.283], [4.306, 8.141, 6.117], [8.296, 1.01, 5.954], [1.994, 4.011, 9.881], [7.168, 4.897, 12.477], [8.242, 5.737, 7.278], [5.286, 4.387, 8.216], [10.489, 7.988, 12.219], [10.488, 8.053, 6.231], [6.395, 3.799, 7.207], [10.323, 6.536, 14.994], [2.153, 3.563, 5.497], [1.582, 9.808, 8.816], [9.039, 0.731, 10.516], [9.074, 5.463, 14.817], [8.825, 5.439, 5.791], [1.306, 8.208, 8.875], [3.838, 4.085, 7.554], [5.552, 0.324, 10.409], [3.794, 4.926, 11.706], [0.274, 1.742, 5.787], [6.338, 4.448, 16.224], [1.344, 7.518, 12.924], [6.728, 1.001, 6.284], [0.624, 3.317, 6.032], [4.539, 9.853, 11.27], [7.973, 6.964, 9.438], [9.813, 2.922, 9.557], [6.477, 1.127, 7.912], [5.199, 0.573, 8.836], [9.443, 8.736, 13.327], [6.209, 3.532, 12.421], [3.652, 1.217, 8.862], [6.797, 8.0, 7.302], [0.451, 4.014, 9.17], [1.538, 8.068, 5.714], [9.853, 0.628, 7.982], [2.889, 5.972, 6.042], [6.051, 10.086, 5.86], [4.31, 8.882, 14.03], [3.016, 10.36, 10.998], [4.785, 4.361, 5.138], [4.568, 8.302, 10.971], [1.153, 1.412, 9.924], [2.393, 0.427, 9.628], [10.094, 1.339, 9.429], [9.567, 6.902, 5.493], [10.168, 5.367, 9.56], [4.605, 3.689, 12.673], [8.908, 6.015, 10.376], [9.976, 4.324, 5.462], [4.895, 9.647, 8.182], [7.15, 6.618, 8.095], [6.222, 2.207, 5.3], [0.681, 9.345, 15.633], [1.422, 7.49, 10.288], [7.487, 4.775, 5.028], [0.604, 3.731, 7.586], [3.409, 4.463, 6.02], [5.507, 8.925, 6.864], [6.265, 3.812, 5.586], [3.468, 3.732, 10.526], [4.752, 10.068, 12.931], [0.049, 7.833, 7.883], [3.779, 2.608, 11.69], [2.859, 7.511, 6.482], [3.167, 9.344, 15.069], [9.984, 9.557, 5.882], [7.81, 4.988, 10.978], [9.77, 0.587, 6.375], [8.854, 3.414, 21.481], [1.861, 8.665, 21.488], [7.104, 10.079, 21.966], [3.604, 1.019, 23.495], [6.078, 1.391, 15.263], [5.055, 2.975, 16.008], [1.84, 3.421, 19.41], [5.356, 2.166, 23.069], [3.357, 1.258, 16.238], [3.564, 4.683, 19.799], [3.61, 8.71, 23.446], [6.724, -0.035, 14.165], [7.128, 7.17, 19.435], [1.858, 5.943, 21.678], [7.107, 6.27, 23.49], [1.668, 7.16, 17.578], [7.106, 4.829, 21.965], [1.857, 3.415, 21.484], [9.038, 4.57, 17.989], [5.359, 3.412, 21.482], [3.606, 10.078, 21.97], [0.157, 7.39, 19.696], [8.856, 8.663, 21.484], [7.275, 5.68, 17.868], [0.108, 6.27, 23.493], [5.355, 0.692, 21.681], [7.107, 1.02, 23.491], [9.619, 4.084, 15.416], [0.111, 5.923, 18.34], [4.139, 3.948, 17.545], [8.855, 2.167, 23.066], [3.608, 3.461, 23.44], [3.581, 7.331, 19.292], [1.858, 7.414, 23.07], [1.857, 0.693, 21.68], [0.106, 1.021, 23.493], [3.608, 6.268, 23.491], [5.434, 6.675, 17.567], [2.043, 10.012, 17.844], [0.386, 4.759, 19.921], [0.106, 10.08, 21.969], [3.607, 4.829, 21.964], [8.793, 8.39, 19.44], [8.926, 9.477, 17.752], [5.066, 3.319, 19.331], [3.457, 5.906, 17.761], [6.65, 4.501, 19.358], [3.394, 2.007, 19.432], [0.494, 2.213, 18.721], [5.357, 7.415, 23.066], [1.856, 2.166, 23.068], [0.106, 8.711, 23.444], [5.416, 8.299, 19.324], [3.66, 9.782, 19.852], [8.97, 7.034, 17.752], [8.856, 0.69, 21.678], [1.883, 8.525, 19.351], [5.355, 8.664, 21.482], [3.829, 0.479, 18.184], [7.123, 9.767, 19.728], [5.357, 5.941, 21.676], [0.137, 9.845, 19.844], [7.104, 8.712, 23.441], [5.566, 1.837, 17.94], [7.106, 3.463, 23.442], [7.339, 9.409, 11.836], [0.104, 3.462, 23.44], [0.106, 4.83, 21.966], [8.857, 7.415, 23.069], [8.857, 5.942, 21.679], [4.289, 3.685, 14.237], [9.987, 3.101, 17.06], [7.788, 9.841, 15.585], [7.868, 6.403, 15.517], [7.152, 0.285, 17.493], [5.731, 8.651, 14.736], [1.875, 7.401, 15.096], [5.264, 9.597, 17.775], [3.061, 7.017, 11.575], [9.56, 6.844, 11.583], [5.593, 6.347, 15.072], [10.474, 9.354, 11.3], [0.664, 1.511, 16.145], [1.476, 4.501, 17.64], [8.734, 1.669, 17.384], [8.875, 10.148, 12.015], [3.776, 7.458, 13.557], [1.867, 0.359, 15.409], [10.508, 0.328, 18.011], [8.48, 0.78, 13.339], [1.782, 0.843, 13.79], [8.507, 4.941, 13.39], [3.493, 6.187, 15.807], [6.121, 5.952, 13.068], [9.183, 8.296, 15.843]]}, "run_times": ["melt and quench of 2 cells with the learned potential PET-MAD, 64 runs (167 atoms): 3,317 to 6,830 s each on 4 vCPUs (AMD EPYC).", "r²SCAN relaxation, 128 runs (167 atoms): 148 to 882 s each on 16 vCPUs (AMD EPYC, Intel Xeon).", "HSE06 single point, 4 runs (167 atoms): 535 to 853 s each on 16 vCPUs (AMD EPYC, Intel Xeon)."]}